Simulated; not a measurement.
{"fragment": "Ru(C2H5)F4", "formula": "RuC2H5F4", "face": "Ru(0001)", "about": "Part of a network of reactions for the thermal atomic layer deposition of Ru on itself. The slab was cut from the crystal at rev-vdW-DF2's lattice (a = 2.711, c = 4.276 Å), and is 6.4 Å thick, with its lowest 50% of atoms held. In rev-vdW-DF2's tests of this slab with Cl, CO and an adatom, a finer k-mesh than the energies' moved an energy of adsorption by up to 0.01 eV (0.5%), a wider cell (where the site was the same) by 0.01 eV (0.6%), and more held layers by 0.07 eV (3.3%), where the percentages are of those energies' mean size.", "method": "Plane-wave PAW DFT. rev-vdW-DF2 made the structures and vibrations, from starts that learned potentials proposed, and r²SCAN+rVV10, optB88-vdW and RPBE are single points on those structures. optB88-vdW is close kin to rev-vdW-DF2, so their agreement shows little, and RPBE has no dispersion, so it binds large fragments too weakly. A star marks what is adsorbed. Each fragment is alone in its cell on a clean face, where a film that grows is crowded and rough. Energies are electronic, with no zero-point energy unless they say so. The slab is Ru64, with its lowest 32 atoms held, in a cell of 1.02 nm² by 25 Å, with a dipole correction. Its k-mesh is 2×2 shifted for structures and 3×3 shifted for energies, which are extrapolated from a Gaussian smearing of 0.2 eV. Each energy had a search for lower electronic states. rev-vdW-DF2's also tested for a magnet, and the other methods have spin only where it found one. Free molecules and solids were relaxed in rev-vdW-DF2 too, in cells and meshes of their own, and each method has one cutoff for them and the slab. Atoms count as bonded within 1.22 times the sum of their covalent radii plus 0.1 Å, and hollows of different stacking aren't told apart. Wavenumbers are with the slab held still, so by the reduced mass the stretch of a bond to one of its atoms is too low, by up to about half where that atom is much the lighter.", "search": "The learned potential PET-MAD relaxed 112 starts, which were made by docking it at random sites. It then tried 96 changes to the lowest. Another learned potential relaxed 144 more starts. DFT relaxed 5 of the proposed structures.", "known_errors": ["Against 9 binding energies of H, O and small molecules on Ru, Rh and Ir, derived from measurements, the mean absolute error was 0.33 eV (29% of the mean size) in rev-vdW-DF2, 0.49 (43%) in r²SCAN+rVV10, 0.33 (29%) in optB88-vdW and 0.29 (25%) in RPBE. In rev-vdW-DF2, all of them were too strong. RPBE's error is mostly that of NH₃ and two alkanes, which it binds too weakly or not at all. In rev-vdW-DF2, 7 differences between them of over 0.2 eV (0.61 on average) were 25% off, and 100% had the right sign. So rev-vdW-DF2 missed our pass mark (0.2 eV and 25%, with differences under 50% off and 85% right in sign). Trends between faces are barely tested. No measured case had a halogen, a precursor or a large ligand, or was on Mo or a compound.", "In all 26 whole reactions that were checked against tabulated enthalpies (of metal halides, carbonyls and RuO₄), all four methods put the way from the gaseous precursor to the film too far uphill, by a mean 1.6 to 1.9 eV a molecule (47% to 57% of the mean size). Their spread doesn't show this error, and how it's shared among the steps is unknown.", "A random 75 early fragments were searched again, about three times as hard and from another seed. In rev-vdW-DF2 that found a state over 0.1 eV lower (3% of a mean formation energy) in 6 of them, by at most 0.8 eV. The larger ones among them had had about 50 to 65 starts on PET-MAD, where later ones have 112."], "first_starts_that_became_something_else_on_PET-MAD": {"Ru(C2H5)F3* + F*": 7}, "formation_energy_eV": {"reaction": "Ru(solid) + 2 CH4(g) + 4 HF(g) → Ru(C2H5)F4* + 3.5 H2(g)", "rev-vdW-DF2": 0.83, "r²SCAN+rVV10": 0.17, "optB88-vdW": 0.48, "RPBE": 2.79, "range": "2.62 eV, 245% of their mean size (0.66 eV without RPBE)", "signs": "agree"}, "in_rev-vdW-DF2": {"bonded": "Ru to 3 Ru; C to 1 Ru; H to 1 Ru; F to 1 Ru (×3)", "bonds_to_the_slab_Å": {"Ru1–Ru(s)": [2.53, 2.54, 2.76], "C2–Ru(s)": [2.35], "H4–Ru(s)": [1.79], "F9–Ru(s)": [2.12], "F11–Ru(s)": [2.14], "F12–Ru(s)": [2.02]}, "own_bonds_Å": {"Ru1–C2": 2.04, "C2–H4": 1.23, "C2–C5": 1.52, "Ru1–F9": 2.02, "Ru1–F10": 1.9, "Ru1–F11": 2.02, "Ru1–F12": 2.3}, "bader_charge_e": -1.29, "bader_charges_e": {"Ru1": 1.21, "C2": -0.23, "C5": 0.03, "F9": -0.6, "F10": -0.55, "F11": -0.61, "F12": -0.63}, "work_function_eV": {"clean": 5.3, "with_it": 5.87}, "d_band_centre_of_the_bonded_atoms_when_clean_eV": -1.46, "largest_move_of_a_slab_atom_Å": 0.15, "wavenumbers_cm-1": "50 71 74 119 137 142 162 182 185 202 219 228 282 298 306 318 412 442 470 527 576 600 915 985 1001 1069 1219 1347 1401 1417 1550 1686 2900 2926 2961 3002", "poses_and_their_eV_above_it_on_the_structures_mesh": [["Ru to 3 Ru; C to 1 Ru; H to 1 Ru; F to 1 Ru (×3)", 0.0], ["Ru to 3 Ru; C to 1 Ru; H to 1 Ru; F to 1 Ru (×3)", 0.02], ["Ru to 3 Ru; F to 1 Ru (×4)", 0.14]], "structure_Å": "Ru1 0.00 0.00 2.07; C2 -1.74 -0.98 2.49; H3 -1.40 -1.88 3.05; H4 -2.43 -1.58 1.68; C5 -2.72 -0.15 3.29; H6 -3.05 0.75 2.74; H7 -3.62 -0.73 3.55; H8 -2.24 0.19 4.22; F9 -0.81 1.85 2.08; F10 0.29 0.16 3.94; F11 1.04 -1.73 2.08; F12 2.00 1.12 2.02; Ru(s) -1.71 -0.99 0.15; Ru(s) -0.37 1.47 0.04; Ru(s) 1.08 -1.08 0.05; Ru(s) 2.37 1.36 0.04"}, "run_times": ["a search for a fragment's poses with the learned potential PET-MAD (76 atoms): 524 s on 16 vCPUs (Intel Xeon).", "relaxations with a learned potential, and not DFT (76 atoms): 31 s on one shared H100.", "rev-vdW-DF2 relaxation of a slab, 6 runs (64 to 76 atoms): 29 to 475 s each on 16 vCPUs (AMD EPYC, Intel Xeon).", "rev-vdW-DF2 single point on a slab, with a search for lower electronic states, 3 runs (64 to 76 atoms): 18 to 1,034 s each on 16 vCPUs (AMD EPYC, Intel Xeon).", "r²SCAN+rVV10 single point on a slab, with a search for lower electronic states, 2 runs (64 to 76 atoms): 115 to 247 s each on 16 vCPUs (AMD EPYC).", "optB88-vdW single point on a slab, with a search for lower electronic states, 2 runs (64 to 76 atoms): 35 to 59 s each on 16 vCPUs (AMD EPYC).", "RPBE single point on a slab, with a search for lower electronic states, 2 runs (64 to 76 atoms): 31 to 121 s each on 16 vCPUs (AMD EPYC, Intel Xeon).", "rev-vdW-DF2 force constants of an adsorbate by finite differences in the DFT code, 2 runs (76 atoms): 645 to 1,119 s each on 16 vCPUs (AMD EPYC, Intel Xeon)."]}